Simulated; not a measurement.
{"formula": "Sr2SnBi4", "space_group": "I4/mmm", "property": "relaxed structure and formation energy", "method": {"name": "r²SCAN+rVV10", "program": "dft"}, "notes": ["A learned potential took the relaxation's first steps, and DFT finished it. No distortion of lower symmetry was looked for, except any that an order of spins or orbitals brings, so the crystal may be unstable against one.", "The values with spin–orbit coupling rest on a further run, with no atom moved. All the others leave it out.", "The hull is built from a list of measured and predicted phases of these elements, in the same method. Most of those were relaxed by a learned potential and then loosely by DFT, which in a few left the potential's cell as it was.", "Without spin–orbit coupling, which lowers free atoms of Tl, Pb, Bi and Po, the cohesive energy is too high.", "The states at the Fermi level are averaged over about 0.1 eV.", "The formation energy is relative to fcc Sr (ferromagnetic in r²SCAN+rVV10, unlike the real metal; the moments lower that metal by about 8 meV per Sr atom), grey Sn and rhombohedral Bi.", "Our list of phases has no other structure of this formula, so none was compared."], "values": {"formation_energy_eV_per_atom": -0.532, "energy_above_hull_meV_per_atom": 91, "cohesive_energy_eV_per_atom": 3.04, "band_gap_eV": 0.0, "states_at_fermi_level_per_eV_per_atom": 0.45, "unenhanced_sommerfeld_coefficient_mJ_per_K2_per_mol_of_atoms": 1.05, "density_g_per_cm3": 7.91, "volume_Å3_per_atom": 33.87, "magnetic_order": "none", "formation_energy_with_spin_orbit_eV_per_atom": -0.536, "band_gap_with_spin_orbit_eV": 0.0, "states_at_fermi_level_with_spin_orbit_per_eV_per_atom": 0.48, "dimensions_of_bonding": 3, "is_polar": false, "nearest_neighbours_Å": {"Bi–Bi": 3.4, "Sr–Sn": 3.4}, "neighbours": {"Sr": "2 Sn at 3.40 Å and 8 Bi at 3.52 Å", "Sn": "4 Sr at 3.40 Å and 8 Bi at 3.52 Å [cuboctahedron]", "Bi": "4 Bi at 3.40 Å, 4 Sr at 3.52 Å and 2 Sn at 3.52 Å"}, "lowest_mixture_of_other_formulas": [{"formula": "SrBi2", "space_group": "P2_1/m", "share_of_atoms": 0.857, "formation_energy_eV_per_atom": -0.726, "structure_is_by_analogy": true}, {"formula": "Sn", "share_of_atoms": 0.143}], "energy_above_that_mixture_meV_per_atom": 91}, "structure": {"cell": {"a": 6.797, "c": 10.264}, "sites": [["Sr", "4c", 0, 0.5, 0], ["Sn", "2a", 0, 0, 0], ["Bi", "8f", 0.25, 0.25, 0.25]], "relaxed_in": "r²SCAN+rVV10", "before_relaxation": {"source": "a calculated one from the Alexandria database", "space_group": "Fmmm", "cell": {"a": 9.736, "b": 9.839, "c": 10.228}, "sites": [["Sr", "8e", 0.25, 0.25, 0], ["Sn", "4a", 0, 0, 0], ["Bi", "8c", 0, 0.25, 0.25], ["Bi", "8d", 0.25, 0, 0.25]]}}, "notes_on_the_results": {"notes": ["The crystal's relaxation began in space group Fmmm with 7 atoms in the primitive cell, and ended within 0.03 Å of the higher symmetry of space group I4/mmm.", "No lower state came from starting with parallel or opposed spins."], "on_the_method": {"known_error": "On compounds with a large volume per atom in our tests, it missed measured formation enthalpies by 0.06 eV per atom and volumes by 1.7% on average. Its competing phases and elements may have used any of our builds. Put on one zero, their energies agreed within 0.13 meV per atom in nine of ten, but about one magnetic run in fifty ended in another state."}}, "run_times": {"relaxation_and_ground_state": ["The learned potential PET-MAD, first guess at the structure, which DFT may not use (7 atoms): 13 s on 4 vCPUs (AMD EPYC).", "r²SCAN+rVV10 single point, 5 runs (7 atoms): from 8 s (5×5×5 k-mesh, light settings) to 14 s (5×5×5 k-mesh, spin-polarised, light settings) on 4 vCPUs (AMD EPYC), summing to 56 s.", "r²SCAN+rVV10 single point, 2 runs (14 atoms, 64 k-points, spin-polarised, light settings): 11 to 13 s each on 16 vCPUs (AMD EPYC).", "r²SCAN+rVV10 relaxation, 2 runs (7 atoms): 10 s (6×6×6 k-mesh, 5 steps) and 16 s (7×7×7 k-mesh, 7 steps) on 16 vCPUs (AMD EPYC).", "r²SCAN+rVV10 single point with band energies (7 atoms, 6×6×6 k-mesh, bands at 171 k-points): 10 s on 16 vCPUs (AMD EPYC).", "r²SCAN+rVV10 single point with density of states (7 atoms, 75 k-points, 600-point k-mesh for the density of states): 10 s on 16 vCPUs (AMD EPYC).", "r²SCAN+rVV10+SOC single point with density of states (7 atoms, 75 k-points, 600-point k-mesh for the density of states): 20 s on 16 vCPUs (AMD EPYC).", "Together these used 29 vCPU-minutes."]}}